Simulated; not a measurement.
{"formula": "Sr2SiTe2Se2", "space_group": "P2_1/m", "property": "electric field gradients and quadrupole couplings", "method": {"name": "r²SCAN+rVV10", "program": "dft", "known_error": "In our tests on 74 crystals, 83 quadrupole couplings of various elements lay typically 10% from the measured ones, and within 25% four times in five, though small ones can be far off."}, "notes": ["The gradients are for atoms at rest. Vzz is the tensor's principal value of largest size. A coupling is the size of eQVzz/h, for the isotope's tabulated quadrupole moment Q (Stone, IAEA, INDC(NDS)-0833, 2021). A site's number counts its element's sites in the structure's order.", "Spin–orbit coupling is left out, which can move the gradients at and beside Te. In our tests it moved some heavy elements' by next to nothing, and Bi's in Bi₂Se₃ by over half.", "The remaining notes are on the crystal's structure and ground state.", "The gap in r²SCAN+rVV10 is typically 20 to 30% too narrow, by our tests."], "structure": {"cell": {"a": 7.269, "b": 7.02, "c": 8.689, "beta": 107.37}, "sites": [["Sr", "2e", 0.2194, 0.25, 0.0527], ["Sr", "2e", 0.2267, 0.25, 0.5581], ["Si", "2e", 0.7797, 0.25, 0.6942], ["Te", "2e", 0.6016, 0.25, 0.9002], ["Te", "2e", 0.6013, 0.25, 0.4008], ["Se", "4f", 0.0119, 0.4998, 0.2525]], "relaxed_in": "r²SCAN+rVV10", "starting_structure": "a calculated one, made by putting other elements into a structure from the Materials Project or the Crystallography Open Database and relaxing it with the learned potential PET-OMat"}, "values": {"sites": {"Sr1": {"Vzz_1e21_V_per_m2": 2.82, "asymmetry": 0.63, "Vzz_axis": "at 68° to its shortest bond (to Se)", "isotope": "87Sr", "quadrupole_coupling_size_MHz": 20.8, "highest_NQR_line_MHz": 3.35}, "Sr2": {"Vzz_1e21_V_per_m2": -2.58, "asymmetry": 0.21, "Vzz_axis": "at 41° to its shortest bond (to Se)", "isotope": "87Sr", "quadrupole_coupling_size_MHz": 19.0, "highest_NQR_line_MHz": 3.16}, "Si": {"Vzz_1e21_V_per_m2": 0.57, "asymmetry": 0.01}, "Te1": {"Vzz_1e21_V_per_m2": 44.5, "asymmetry": 0.03}, "Te2": {"Vzz_1e21_V_per_m2": 46.0, "asymmetry": 0.09}, "Se": {"Vzz_1e21_V_per_m2": 24.3, "asymmetry": 0.06}}}, "ground_state": {"method": "r²SCAN+rVV10", "program": "dft", "energy_above_hull_meV_per_atom": 0, "magnetic_order": "none"}, "run_times": {"this_property": ["r²SCAN+rVV10 single point with electric field gradients (14 atoms, 96 k-points): 13 s on 16 vCPUs (AMD EPYC)."]}}